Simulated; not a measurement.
{"formula": "K2Pb2O3", "space_group": "I2_13", "property": "Seebeck coefficient against doping and temperature", "of": {"carriers": "holes"}, "method": {"name": "Boltzmann equation at a constant relaxation time, on HSE06's bands with spin–orbit coupling, as our own script fitted them to its levels and r²SCAN's", "program": "The DFT code and BoltzTraP2 26.3.1", "known_error": "In our only tests with gaps over 1 eV in r²SCAN, on three oxides and TiCoSb, whose gaps reach 2.2 eV, it fell short of all 14 measured coefficients, typically by a third."}, "notes": ["BoltzTraP2 interpolated the bands from 78 k-points that symmetry leaves distinct, and misses further points near the edges by about 1 meV.", "Each mass is that of one parabolic band with as many holes and the same conductivity or Seebeck coefficient.", "While one sign of carrier conducts, the coefficient depends on how the relaxation time changes with energy, and not on its length. The second set of values has scattering in proportion to the density of states, which in doped crystals missed measurements by more, nearly always falling short, and sometimes had the wrong sign.", "The highest power factor is sought among the dopings of 10¹⁷ to 10²¹ per cm³ that give the coefficient the carriers' own sign, and leave the Fermi level within 0.5 eV of the gap.", "Doping only moves the Fermi level in the static crystal's bands, which is crude at 10²¹ per cm³. Phonon drag and polarons are left out, and whether the crystal can be so doped or so heated isn't calculated.", "The remaining notes are on the crystal's structure and ground state.", "The gap in r²SCAN is typically 20 to 30% too narrow, by our tests.", "With spin–orbit coupling a gap in r²SCAN is usually too narrow, so it needn't be nearer the real one than the gap without."], "caution": "Some of these results are doubtful; see the notes after them.", "structure": {"cell": {"a": 8.45}, "sites": [["K", "8a", 0.0239, 0.0239, 0.0239], ["Pb", "8a", 0.2567, 0.2567, 0.2567], ["O", "12b", 0.2858, 0, 0.25]], "relaxed_in": "r²SCAN", "starting_structure": "a measured one from the Crystallography Open Database"}, "values": {"net_doping_per_cm3": [1e+18, 1e+19, 1e+20, 1e+21], "seebeck_coefficient_microvolt_per_K": {"300 K": [339, 157, 46, null], "600 K": [432, 240, 89, null], "900 K": [490, 295, 128, null]}, "seebeck_coefficient_with_scattering_by_density_of_states_microvolt_per_K": {"300 K": [287, 113, 18, null], "600 K": [374, 185, 42, null], "900 K": [426, 232, 68, null]}, "conductivity_over_relaxation_time_1e18_per_ohm_m_s": {"300 K": [0.089, 0.86, 7.0, null], "600 K": [0.081, 0.8, 6.8, null], "900 K": [0.074, 0.73, 6.4, null]}, "undoped_seebeck_coefficient_microvolt_per_K": {"900 K": 273}, "undoped_seebeck_coefficient_with_scattering_by_density_of_states_microvolt_per_K": {"900 K": 623}, "undoped_conductivity_over_relaxation_time_1e18_per_ohm_m_s": {"900 K": 5.9e-05}, "undoped_carriers_of_each_sign_per_cm3": {"900 K": 500000000000000.0}, "fermi_level_below_the_valence_band_top_eV": {"300 K": [-0.04, 0.04, 0.23, null], "600 K": [-0.13, 0.0, 0.21, null], "900 K": [-0.25, -0.06, 0.19, null]}, "conductivity_mass_in_electron_masses": {"300 K": [0.32, 0.33, 0.4, null], "600 K": [0.35, 0.35, 0.42, null], "900 K": [0.38, 0.38, 0.44, null]}, "seebeck_mass_in_electron_masses": {"300 K": [0.3, 0.3, 0.33, null], "600 K": [0.31, 0.31, 0.34, null], "900 K": [0.32, 0.33, 0.35, null]}, "highest_power_factor_over_relaxation_time_1e10_W_per_m_K2_s": {"300 K": 2.2, "600 K": 5.8, "900 K": 10}, "doping_at_that_power_factor_per_cm3": {"300 K": 1e+19, "600 K": 4e+19, "900 K": 9e+19}, "seebeck_coefficient_at_that_power_factor_microvolt_per_K": {"300 K": 136, "600 K": 135, "900 K": 135}, "gap_of_these_bands_eV": 1.75}, "ground_state": {"method": "r²SCAN", "program": "dft", "energy_above_hull_meV_per_atom": 0, "magnetic_order": "none"}, "notes_on_the_results": {"notes": ["The bands are r²SCAN's, corrected by a fit to HSE06's own levels at 34 k-points. Near the edges the fit misses a point that is left out of it by about 2 meV, on average.", "The bands have a gap of 1.75 eV, against a gap of 1.40 eV in r²SCAN with spin–orbit coupling.", "Within 0.3 eV of their top, the valence bands have maxima at H (one valley). Valleys with a barrier of under 15 meV between them count as one.", "The undoped values hang on the gap, and the coefficient above all on the assumption that electrons and holes have the same relaxation time. At 900 K they hold only for a perfect crystal, since a real one's defects can outnumber so few carriers. At 900 K the coefficient can be tens of μV/K off, since the sums count no state over 18 kT from the Fermi level. At 300 and 600 K the gap is too wide for the sums to give them.", "A null Seebeck coefficient at one doping is where the Fermi level would lie over 0.5 eV beyond the gap, which wasn't calculated.", "The remaining notes are on the crystal's structure and ground state.", "Learned potentials relaxed some other structures of this formula and put them higher, and DFT didn't calculate them, so one may still be lower."]}, "run_times": {"this_property": ["r²SCAN+SOC single point with band energies, 4 runs (14 atoms, 32 k-points): from 8 s (bands at 4 k-points) to 40 s (bands at 54 k-points) on 16 vCPUs (Intel Xeon), summing to 1.7 min.", "r²SCAN+SOC single point with band energies (14 atoms, 32 k-points, bands at 2 k-points): 61 s on 4 vCPUs (Intel Xeon).", "Gaussian-process model of a hybrid's correction to the bands, 3 runs: 1 s each on 4 vCPUs, summing to 3 s.", "HSE06+SOC single point with band energies, 3 runs (14 atoms, 3×3×3 k-mesh, light settings): from 2.4 min to 2.8 min (both of those: bands at 9 k-points) on 32 vCPUs (Intel Xeon), summing to 7.9 min.", "BoltzTraP2, band interpolation and Boltzmann transport (14 atoms, 12 bands, 78 irreducible k-points): 5 s on 4 vCPUs (Intel Xeon).", "BoltzTraP2, band interpolation and search for valleys (14 atoms, 12 bands, 78 irreducible k-points): 4 s on 4 vCPUs (Intel Xeon).", "Together these used 4.7 vCPU-hours."]}}